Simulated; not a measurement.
{"formula": "Ba6TeSe5", "space_group": "C2/m", "property": "spin–orbit splittings at the band edges", "method": {"name": "r²SCAN with spin–orbit coupling", "program": "dft", "known_error": "In our tests on 11 semiconductors with no atom heavier than tellurium, r²SCAN's split-off energies were typically 5% under the measured ones (in Carrier and Wei, arXiv:cond-mat/0403409), while its gaps are usually too narrow, and its spin splittings have had only one test against measurement (Sakano et al., arXiv:1205.3005)."}, "notes": ["The bands, and so the gap, were made self-consistent with spin–orbit coupling, with no atom moved.", "The crystal has an inversion, which with time reversal keeps every level twofold, so no band's spins are split.", "Coordinates of k are in the reciprocal axes of the conventional cell.", "The remaining notes are on the crystal's structure and ground state.", "The gap in r²SCAN+rVV10 is typically 20 to 30% too narrow, by our tests.", "With spin–orbit coupling a gap in r²SCAN+rVV10 is usually too narrow, so it needn't be nearer the real one than the gap without."], "values": {"r²SCAN_gap_without_the_coupling_eV": 2.24, "r²SCAN_gap_with_the_coupling_eV": 2.07, "valence_top_at": "Γ", "conduction_bottom_at": "zone-boundary point k = (0.5, 0.5, −0.5)", "valence_split_off_energy_eV": 0.52, "valence_spin_splitting_meV": 0, "valence_spin_splitting_coefficient_α_eV_Å": 0, "conduction_spin_splitting_meV": 0, "conduction_spin_splitting_coefficient_α_eV_Å": 0}, "structure": {"cell": {"a": 8.182, "b": 14.168, "c": 8.178, "beta": 109.5}, "sites": [["Ba", "4i", 0.2577, 0, 0.7442], ["Ba", "8j", 0.2435, 0.3284, 0.7458], ["Te", "2a", 0, 0, 0], ["Se", "2d", 0, 0.5, 0.5], ["Se", "4g", 0, 0.3331, 0], ["Se", "4h", 0, 0.1647, 0.5]], "relaxed_in": "r²SCAN+rVV10", "starting_structure": "a calculated one from the Alexandria database"}, "ground_state": {"method": "r²SCAN+rVV10", "program": "dft", "energy_above_hull_meV_per_atom": 11, "magnetic_order": "none"}, "notes_on_the_results": {"notes": ["Without the coupling, the valence edge at Γ has three levels within 16 meV. With it, the second pair of levels there lies 12 meV lower than the first, and the third 528 meV lower. That fits one threefold level which the crystal field has split, with a split-off energy of 522 meV, though the levels' orbitals weren't examined.", "Without the coupling, the conduction edge isn't a threefold level that lies clear of the other bands, so it gets no split-off energy."]}, "run_times": {"this_property": ["r²SCAN single point, 2 runs (12 atoms): 13 s (3×3×3 k-mesh) and 24 s (100 k-points) on 4 vCPUs (AMD EPYC).", "r²SCAN single point with band energies, 2 runs (12 atoms, 3×3×3 k-mesh): 10 s (bands at 47 k-points) and 16 s (bands at 75 k-points) on 16 vCPUs (AMD EPYC).", "r²SCAN single point with band energies (12 atoms, 3×3×3 k-mesh, bands at 17 k-points): 16 s on 4 vCPUs (AMD EPYC).", "r²SCAN+SOC single point with band energies (12 atoms, 3×3×3 k-mesh, with a search for the band edges over many further k-points): 29 s on 16 vCPUs (AMD EPYC).", "Together these used 18 vCPU-minutes."]}}